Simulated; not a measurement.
{"step": "RhH* + H* → Rh* + H2*", "face": "MnP-type RhSi(011)", "about": "Part of a network of reactions for the thermal atomic layer deposition of RhSi on itself. The slab was cut from the crystal at rev-vdW-DF2's lattice (a = 5.570, b = 3.107, c = 6.393 Å), and is 7.0 Å thick, with its lowest 50% of atoms held and Si outermost. In rev-vdW-DF2 it had the lowest surface energy of 38 endings of 9 low-index faces that aren't polar, each in its smallest cell, at chemical potentials midway between those of the film's equilibria with its two neighbouring solids. In rev-vdW-DF2's tests of this slab with Cl, CO and an adatom, a finer k-mesh than the energies' moved an energy of adsorption by up to 0.02 eV (1.2%), and more held layers by 0.05 eV (3.8%), where the percentages are of those energies' mean size. The film is taken to be this form of the crystal, though it may grow in another, or be amorphous.", "method": "Plane-wave PAW DFT in our DFT code. rev-vdW-DF2 made the structures and vibrations, from starts that learned potentials proposed, and r²SCAN+rVV10, optB88-vdW and RPBE are single points on those structures. optB88-vdW is close kin to rev-vdW-DF2, so their agreement shows little, and RPBE has no dispersion, so it binds large fragments too weakly. A star marks what is adsorbed. Each fragment is alone in its cell on a clean face, where a film that grows is crowded and rough. Energies are electronic, with no zero-point energy unless they say so. The slab is Rh48Si48, with its lowest 48 atoms held, in a cell of 1.58 nm² by 25 Å, with a dipole correction. Its k-mesh is 2×2 shifted for structures and 2×2 shifted for energies, which are extrapolated from a Gaussian smearing of 0.2 eV. Each energy had a search for lower electronic states. rev-vdW-DF2's also tested for a magnet, and the other methods have spin only where it found one. Wavenumbers are with the slab held still, so by the reduced mass the stretch of a bond to one of its atoms is too low, by up to about half where that atom is much the lighter. Reactants and products are each at their lowest found, and apart, from runs that aren't among those timed here. For a metal complex that any cycle doses, a whole silane, H2, O2, O3 and N2O, that is only among the forms in which it lands from the gas. Atoms count as bonded within 1.22 times the sum of their covalent radii plus 0.1 Å, and hollows of different stacking aren't told apart.", "search": "The learned potential PET-MAD began 18 scans and 40 guesses with the bonds half made, and refined the lowest, which it also tried at 24 other places. Another learned potential climbed from 32 copies of the lowest tops. DFT tried 1 of the lowest paths, and a lower one may exist. Moves between sites and conformers are taken to be faster than the step. One calculator jumped between all these structures, which is the likely cause of any warning on its trajectory's energy.", "known_errors": ["Against 15 barriers of small molecules on Ru, Rh, Ir and NiAl, derived from measurements (three are those of functionals that match molecular beams, one of them RPBE), the mean absolute error was 0.41 eV (46% of the mean size) in rev-vdW-DF2, 0.50 (55%) in r²SCAN+rVV10, 0.35 (39%) in optB88-vdW and 0.16 (18%) in RPBE. On average rev-vdW-DF2 put the 7 from the gas 0.56 eV (77%) too low, the 5 splittings on the surface 0.29 eV (31%) too low and the 3 recombinations 0.28 eV (22%) too high. In rev-vdW-DF2, 29 differences between them of over 0.2 eV (0.87 on average) were 58% off, and 86% had the right sign. So rev-vdW-DF2 missed our pass mark (0.2 eV and 25%, with differences under 50% off and 85% right in sign). RPBE met it. Trends between faces are barely tested. No measured case had a halogen, a precursor or a large ligand, or was on Mo or a silicide.", "In all 26 whole reactions that were checked against tabulated enthalpies (of metal halides, carbonyls and RuO₄), all four methods put the way from the gaseous precursor to the film too far uphill, by a mean 1.6 to 1.9 eV a molecule (47% to 57% of the mean size). Their spread doesn't show this error, and how it's shared among the steps is unknown.", "A random 162 steps were searched again on PET-MAD alone, about three times as hard and from another seed. In rev-vdW-DF2 its top was over 0.1 eV lower (about 14% of a typical barrier) in 24, and that much higher in 11. Only 10 of the lower ones were converged saddles that lead to the products, and those were at most 0.5 eV lower.", "As a test of the program alone, VASP made r²SCAN+rVV10 single points on the same structures for 1099 steps of smaller fragments without spin. Its barriers differed from our DFT code's by a mean 0.004 eV (0.6% of their mean size), and by at most 0.03."], "outcome": "The top is a saddle that was converged on DFT's forces, with a negative curvature along its mode. DFT relaxations from its two sides gave the structures before and after it. Those could stop at 0.05 eV/Å, so either may be a shelf and no true minimum. It's the highest point of a path of several stages, not all of which DFT followed.", "top_above_the_reactants_eV": {"rev-vdW-DF2": 1.08, "r²SCAN+rVV10": 1.14, "optB88-vdW": 1.13, "RPBE": 0.95, "range": "0.19 eV, 18% of their mean size (0.06 eV without RPBE)"}, "reaction_energy_eV": {"rev-vdW-DF2": 0.7, "r²SCAN+rVV10": 0.9, "optB88-vdW": 0.65, "RPBE": 0.53, "range": "0.37 eV, 53% of their mean size (0.25 eV without RPBE)", "signs": "agree"}, "rates": {"about": "By transition-state theory, at kT/h over the highest in free energy of the top and the two sides, with no tunnelling, diffusion or count of equivalent paths. Where two fragments meet, a constant is per site, and is to be multiplied by both coverages. The adsorbate's atoms vibrate harmonically on a rigid slab, with imaginary modes and those under 50 cm⁻¹ raised to that, which understates the entropy of what is loosely bound.", "°C": [200, 300, 400], "forward": {"rev-vdW-DF2_zero_point_change_to_the_top_eV": -0.12, "rev-vdW-DF2_prefactor_over_the_top_at_300_°C_per_s": "2.4e+13", "log10_rate_constant_per_s": {"rev-vdW-DF2": [3.0, 4.9, 6.2], "r²SCAN+rVV10": [2.4, 4.4, 5.8], "optB88-vdW": [2.5, 4.5, 5.9], "RPBE": [4.4, 6.1, 7.2], "range": [2.0, 1.7, 1.4], "range_without_RPBE": [0.6, 0.5, 0.4]}}, "backward": {"rev-vdW-DF2_zero_point_change_to_the_top_eV": -0.06, "rev-vdW-DF2_prefactor_over_the_top_at_300_°C_per_s": "4.8e+10", "log10_rate_constant_per_s": {"rev-vdW-DF2": [7.4, 7.9, 8.2], "r²SCAN+rVV10": [8.9, 9.1, 9.3], "optB88-vdW": [6.4, 7.0, 7.5], "RPBE": [7.0, 7.6, 7.9], "range": [2.5, 2.1, 1.8], "range_without_RPBE": [2.5, 2.1, 1.8]}}}, "in_rev-vdW-DF2": {"apart": {"RhH*": "Rh to 4 Rh and 2 Si; H to 1 Rh", "H*": "H to 1 Si", "Rh*": "Rh to 4 Rh and 2 Si", "H2*": "no bond to the slab"}, "along_the_path": {"before": {"eV_against_the_top_on_the_structures_mesh": -0.11, "parting_Rh1–H2_Å": 1.64, "forming_H2–H3_Å": 2.37, "bonded": "Rh to 2 Rh and 2 Si; H to 1 Rh; H to 1 Rh and 1 Si"}, "top": {"eV_against_the_top_on_the_structures_mesh": 0.0, "parting_Rh1–H2_Å": 1.64, "forming_H2–H3_Å": 1.24, "bonded": "Rh to 2 Rh and 2 Si; H to 1 Rh"}, "after": {"eV_against_the_top_on_the_structures_mesh": -0.68, "parting_Rh1–H2_Å": 1.77, "forming_H2–H3_Å": 0.87, "bonded": "Rh to 2 Rh and 2 Si"}}, "at_the_top": {"bonds_to_the_slab_Å": {"Rh1–Si(s)": [2.31, 2.38], "Rh1–Rh(s)": [2.69, 2.97], "H3–Rh(s)": [1.69]}, "own_bonds_Å": {"Rh1–H2": 1.64}, "bader_charge_e": -0.51, "bader_charges_e": {"Rh1": -0.42, "H2": -0.02, "H3": -0.07}, "work_function_eV": {"clean": 4.84, "with_it": 4.62}, "d_band_centre_of_the_bonded_atoms_when_clean_eV": -2.07, "largest_move_of_a_slab_atom_Å": 0.19, "wavenumbers_cm-1": "288i 82 122 190 392 458 567 991 1543", "structure_Å": "Rh1 0.00 0.00 1.60; H2 1.38 -0.80 1.21; H3 2.37 -1.47 0.90; Rh(s) 0.83 -0.27 -0.94; Rh(s) -1.81 0.71 -0.64; Si(s) -1.14 -1.43 0.18; Si(s) 0.19 1.86 0.13; Rh(s) 2.85 -2.24 -0.52"}}, "run_times": ["a search for a fragment's poses with the learned potential PET-MAD (98 atoms): 158 s on 16 vCPUs (AMD EPYC).", "a search for a step's saddles with the learned potential PET-MAD (99 atoms): 2,073 s on 16 vCPUs (AMD EPYC).", "rev-vdW-DF2 search for a saddle and its ends in our DFT code, with the learned potential PET-MAD choosing the steps (99 atoms): 7,854 s on 16 vCPUs (Intel Xeon).", "rev-vdW-DF2 relaxation of a slab in our DFT code (96 atoms): 34 s on 16 vCPUs (AMD EPYC).", "rev-vdW-DF2 single point on a slab in our DFT code, with a search for lower electronic states, 3 runs (96 to 99 atoms): 30 to 321 s each on 16 vCPUs (AMD EPYC).", "r²SCAN+rVV10 single point on a slab in our DFT code, with a search for lower electronic states, 2 runs (96 to 99 atoms): 121 to 138 s each on 16 vCPUs (AMD EPYC).", "optB88-vdW single point on a slab in our DFT code, with a search for lower electronic states, 2 runs (96 to 99 atoms): 26 to 95 s each on 16 vCPUs (AMD EPYC, Intel Xeon).", "RPBE single point on a slab in our DFT code, with a search for lower electronic states, 2 runs (96 to 99 atoms): 19 to 33 s each on 16 vCPUs (AMD EPYC).", "searches for saddles and their ends with a learned potential, and not DFT (99 atoms): 27 s on one shared H100.", "rev-vdW-DF2 force constants of an adsorbate by finite differences in our DFT code (99 atoms): 455 s on 16 vCPUs (Intel Xeon)."]}